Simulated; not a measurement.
{"series": "A radical breaks one of a surface atom's bonds (the etchant: F; the atom's end groups: Cl; the atom's bonds to the solid: 3; the atom that the radical attacks: the reacting one; the kind of bond: one to the solid)", "what_changes": "the surface and its site", "about": "These values are gathered from the members' own records, and the series may have further members that aren't given here. A pair of members is compared in the methods that have both. The methods disagree on it if two put it in opposite orders, each by more than any stated margin, and it's otherwise too close to tell if one is within that margin. Signs are counted likewise. A percentage is null where the mean size is within the margin. Agreement between methods doesn't show that they're right.", "quantities": [{"quantity": "the reaction energy, in eV", "methods_and_checks": [{"for": ["Ge(100)-(2×1), with one Cl on each dimer atom; site 1; (*Ge)₂(*GeCl)GeCl; bond to *GeCl (a dimer bond)", "Si(100)-(2×1), with one Cl on each dimer atom; site 1; (*Si)₂(*SiCl)SiCl; bond to *SiCl (a dimer bond)"], "about": "Plane-wave PAW DFT on slabs in the DFT code, with no zero-point terms. A learned potential proposed the structures, r²SCAN+rVV10 converged them, and any other method is a single point on those. For five abstractions of H from silanes and germane by H or Br atoms in the gas, whose measured activation energies are 0.03 to 0.22 eV, r²SCAN+rVV10 and HSE06-D3(BJ) gave no barrier, and CCSD(T) on r²SCAN+rVV10's paths was 67% too low, so all missed our mark. The highest step of one atom's removal didn't predict the measured activation energies of eight whole etches of Si and SiO₂, and missed our mark. Three of those, all by halogens or their atoms, had a stage for which no path to a stable product was found, and the other five were off by 0.8 eV on average (about 80%). RPBE has no dispersion term, so can put a state that dispersion binds, as it does a large adsorbed molecule, far too high. The methods' agreement is therefore also counted without it. A value “on a cluster” is a hybrid's on the slab, corrected to the named method on a cluster that is cut from it, and so isn't independent of that hybrid's."}, {"for": ["Si(111), with one Cl on each top Si atom; site 1; (*Si)₃SiCl; bond to *Si (a back bond)"], "about": "Plane-wave PAW DFT on slabs in the DFT code, with no zero-point terms. A learned potential proposed the structures, r²SCAN+rVV10 converged them, and any other method is a single point on those. For five abstractions of H from silanes and germane by H or Br atoms in the gas, whose measured activation energies are 0.03 to 0.22 eV, r²SCAN+rVV10 and HSE06-D3(BJ) gave no barrier, and CCSD(T) on r²SCAN+rVV10's paths was 67% too low, so all missed our mark. The highest step of one atom's removal didn't predict the measured activation energies of eight whole etches of Si and SiO₂, and missed our mark. Three of those, all by halogens or their atoms, had a stage for which no path to a stable product was found, and the other five were off by 0.8 eV on average (about 80%). RPBE has no dispersion term, so can put a state that dispersion binds, as it does a large adsorbed molecule, far too high. The methods' agreement is therefore also counted without it."}], "members": [{"member": "Ge(100)-(2×1), with one Cl on each dimer atom; site 1; (*Ge)₂(*GeCl)GeCl; bond to *GeCl (a dimer bond)", "note": "Its own record lists a doubt. One of its states has partly filled levels, and so no true spin state. It's to the lowest product found. The path's own is -3.04 eV in r²SCAN+rVV10.", "r²SCAN+rVV10": -3.31, "HSE06-D3(BJ)": -3.05, "rev-vdW-DF2": -3.47, "RPBE": -2.85, "ωB97M-V on a cluster": -3.21}, {"member": "Si(100)-(2×1), with one Cl on each dimer atom; site 1; (*Si)₂(*SiCl)SiCl; bond to *SiCl (a dimer bond)", "note": "Its own record lists a doubt. A search for the etchant's first reaction there has a record of its own.", "r²SCAN+rVV10": -3.79, "CCSD(T) on a cluster": -3.61, "HSE06-D3(BJ)": -3.56, "rev-vdW-DF2": -3.87, "RPBE": -3.21, "ωB97M-V on a cluster": -3.68}, {"member": "Si(111), with one Cl on each top Si atom; site 1; (*Si)₃SiCl; bond to *Si (a back bond)", "note": "Its own record lists a doubt. A search for the etchant's first reaction there has a record of its own. One of its states has partly filled levels, and so no true spin state. It's to the lowest product found. The first search's product gives -2.43 eV in r²SCAN+rVV10.", "r²SCAN+rVV10": -2.8, "HSE06-D3(BJ)": -2.49, "rev-vdW-DF2": -2.95, "RPBE": -2.26}], "agreement": {"margin": 0.03, "all methods but RPBE and ωB97M-V on a cluster and CCSD(T) on a cluster": {"on_each_member's_sign": {"agree": 3, "disagree": 0}, "on_each_pair's_order": {"agree": 3, "disagree": 0}}, "all methods": {"on_each_member's_sign": {"agree": 3, "disagree": 0}, "on_each_pair's_order": {"agree": 3, "disagree": 0}}, "HSE06-D3(BJ) against r²SCAN+rVV10": {"on_each_member's_sign": {"agree": 3, "disagree": 0}, "on_each_pair's_order": {"agree": 3, "disagree": 0}, "mean_difference": 0.267, "mean_absolute_difference_as_percent_of_the_mean_size": 8.1, "mean_absolute_difference_in_changes_between_members_as_percent_of_their_mean_size": 8.1}, "rev-vdW-DF2 against r²SCAN+rVV10": {"on_each_member's_sign": {"agree": 3, "disagree": 0}, "on_each_pair's_order": {"agree": 3, "disagree": 0}, "mean_difference": -0.13, "mean_absolute_difference_as_percent_of_the_mean_size": 3.9, "mean_absolute_difference_in_changes_between_members_as_percent_of_their_mean_size": 8.1}, "RPBE against r²SCAN+rVV10": {"on_each_member's_sign": {"agree": 3, "disagree": 0}, "on_each_pair's_order": {"agree": 3, "disagree": 0}, "mean_difference": 0.527, "mean_absolute_difference_as_percent_of_the_mean_size": 16.0, "mean_absolute_difference_in_changes_between_members_as_percent_of_their_mean_size": 12.1}, "ωB97M-V on a cluster against r²SCAN+rVV10": {"on_each_member's_sign": {"agree": 2, "disagree": 0}, "on_each_pair's_order": {"agree": 1, "disagree": 0}, "mean_difference": 0.105, "mean_absolute_difference_as_percent_of_the_mean_size": 3.0, "mean_absolute_difference_in_changes_between_members_as_percent_of_their_mean_size": 2.1}}}]}